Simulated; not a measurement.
{"formula": "CdCl2", "space_group": "R-3m", "property": "the electronic and static permittivities, Born charges and optical vibrations at Γ", "method": {"name": "the dielectric response, starting from the crystal as relaxed in BLYP", "program": "our DFT code", "run_in": "BLYP", "as_run": ["Our DFT code calculated the response to a field and the vibrations at Γ by perturbation theory in BLYP, for the relaxed crystal."], "by_quantity": ["birefringence: BLYP, of the electrons alone, at long wavelengths; in size", "refractive index: BLYP, of the electrons alone, at long wavelengths"], "in_general": "Perturbation theory gives the electronic permittivity and, except in most magnets, the Born charges. Where it can't take the ground state's functional, another stands in. Harmonic vibrations give the ions' part. Against measurements, r²SCAN's electronic permittivity was typically 5% off (HSE06's 2%), at worst 31% high or 66% low, and the top frequency 3%. Across 120 crystals, r²SCAN's static permittivity was typically 4% off below 20, and 21% above. Our DFT code gives the electrons' response and force constants. A repeat uses VASP. Our own scripts take slopes where runs give only forces or Berry phases, impose symmetry and sum rules, find the modes, and apply Gonze and Lee's formulas."}, "notes": ["Our DFT code calculated the response to a field and the vibrations at Γ by perturbation theory in BLYP, for the relaxed crystal."], "caution": "Some of these results are doubtful; see the notes after them.", "structure": {"cell": {"a": 3.994, "c": 31.909}, "sites": [["Cd", "3a", 0, 0, 0], ["Cl", "6c", 0, 0, 0.2882]], "relaxed_in": "BLYP", "starting_structure": "a measured one from the Crystallography Open Database"}, "values": {"electronic_permittivity": 2.18, "static_permittivity": 4.6, "refractive_index": 1.476, "birefringence": 0.313, "lowest_optical_vibration_at_Γ_in_cm⁻¹": 107, "highest_vibration_at_Γ_without_the_longitudinal_shift_in_cm⁻¹": 202, "highest_vibration_at_Γ_with_the_longitudinal_shift_in_cm⁻¹": 211}, "notes_on_the_results": {"notes": ["Electronic permittivity ε∞, with the ions held: 2.47 in the plane of a and b and 1.59 along c, with a mean of 2.18. Well below the gap and above the vibrations, the mean gives a refractive index of 1.476, and the birefringence is 0.313, with the lower index for a field along c.", "Born charges in e, as means over directions: Cd +2.10 (principal values +0.84, +2.74 and +2.74), Cl −1.05 (principal values −1.37, −1.37 and −0.42).", "Static permittivity, with the ions free and the cell held: 6.11 in the plane of a and b and 1.72 along c, with a mean of 4.64. Of the 2.47 that the ions add to the mean, 2.42 comes from the vibration at 126 cm⁻¹ (kinetic energy 61% Cl and 39% Cd). The polar vibrations' mean frequency, weighted by what each adds and taken over inverse squares, is 127 cm⁻¹.", "Optical vibrations at Γ, without the longitudinal shift, in cm⁻¹: 107 (×2), 126* (×2), 197, 202*. Those marked * are infrared-active. The lowest one's kinetic energy is 100% Cl, and the highest one's 61% Cl and 39% Cd. With the field that a long polar wave brings, the highest frequency in any direction is 211 cm⁻¹."], "on_the_method": {"caveats": ["Its layers, chains or molecules are all but unbound in this functional, so its volume probably depends on where the relaxation stopped."]}}, "run_times": {"this_calculation": ["Our DFT code, BLYP DFPT Γ-point phonons, permittivity and Born charges with their ground state (3 atoms, 100 k-points, 240-point k-mesh for the field's response in a reduced basis): 58 s on 4 vCPUs (AMD EPYC)."]}}